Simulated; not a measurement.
{"formula": "Eu2TeI2", "space_group": "R-3m", "property": "effective masses", "method": {"name": "r²SCAN+rVV10 without spin–orbit coupling or phonons, as the bare bands' conductivity masses, averaged over each edge's carriers at 300 K", "program": "The DFT code and BoltzTraP2 26.3.1", "known_error": "We have no test on magnets or on bands as narrow as its holes', whose masses depend strongly on the functional, and whose real carriers often hop as small polarons."}, "notes": ["A carrier's mass is the harmonic mean over directions.", "The distance to the next band is the least at one k-point, among the states within 0.1 eV of the edge.", "A density-of-states mass is that of one band with both spins which would hold as many carriers.", "Spin–orbit coupling splits a degenerate valence top, and can make the holes' density-of-states mass lighter.", "The moments are held in their order, which a real crystal may have lost at 300 K. Another order, even of nearly the same energy, can halve or double a heavy mass.", "Values are capped at 50 mₑ. A heavier mass is only rough, and the interpolation's noise can make it far too light.", "r²SCAN+rVV10 puts europium's filled 4f states too high, so the holes here may be theirs where a real crystal's aren't.", "Coordinates of k are in the reciprocal axes of the conventional cell.", "The remaining notes are on the crystal's structure and ground state.", "r²SCAN can make the volume of a compound of divalent Eu 5% too small.", "r²SCAN puts europium's filled 4f states too high, so the real gap may be much wider than r²SCAN's.", "The ground state's two gaps alone don't show whether spin–orbit coupling has inverted the bands.", "With spin–orbit coupling a gap in r²SCAN+rVV10 is usually too narrow, unless the bands are inverted, so it needn't be nearer the real one than the gap without.", "r²SCAN+rVV10 can choose the wrong magnetic order, or give one to a crystal that really has none."], "caution": "Some of these results are doubtful; see the notes after them.", "values": {"electron_mass_mₑ": 0.57, "electron_masses_by_direction_mₑ": {"in the ab plane": 0.38, "along c": "over 50"}, "electron_density_of_states_mass_mₑ": 1.7, "effective_density_of_conduction_states_at_300_K_per_cm3": 5.5e+19, "conduction_bottom_at": "zone-boundary point k = (0, 0.5, 1)", "distance_to_the_next_conduction_band_of_its_spin_eV": 1.34, "distance_to_the_conduction_bottom_of_the_other_spin_eV": 0.46, "hole_mass_mₑ": 5.5, "hole_masses_by_direction_mₑ": {"in the ab plane": 3.9, "along c": 39}, "hole_density_of_states_mass_mₑ": 5.2, "effective_density_of_valence_states_at_300_K_per_cm3": 3e+20, "valence_top_at": "Γ", "distance_to_the_next_valence_band_of_its_spin_eV": 0.0, "distance_to_the_valence_top_of_the_other_spin_eV": 2.27}, "structure": {"cell": {"a": 4.619, "c": 32.3}, "sites": [["Eu", "6c", 0, 0, 0.3918], ["Te", "3a", 0, 0, 0], ["I", "6c", 0, 0, 0.2184]], "relaxed_in": "r²SCAN+rVV10", "starting_structure": "a calculated one from the Alexandria database"}, "ground_state": {"method": "r²SCAN+rVV10", "program": "dft", "energy_above_hull_meV_per_atom": 9, "magnetic_order": "ferromagnetic", "kind_of_order_is_decided_in_this_method": false}, "notes_on_the_results": {"notes": ["Spin–orbit coupling, which is left out, takes much of r²SCAN+rVV10's gap, so the real masses may be far from these, and even several times lighter.", "Electrons, whose edge lies at the zone-boundary point k = (0, 0.5, 1): 0.38 mₑ in the ab plane and 53 along c, with a harmonic mean of 0.57. Their density-of-states mass, that of one band with both spins which would hold as many carriers as all their valleys do, is 1.68 mₑ. At the edge's own wavevector, the next band of its spin lies 1.64 eV higher. Among the states within 0.1 eV of the edge, that vertical distance falls to about 1.34 eV. The other spin's edge lies about 0.46 eV higher.", "Two bands of one spin meet at the valence top, to within 5 meV.", "The gap of these bands, 0.34 eV, is well under HSE06's, 1.97, so their edges may be other states than the real ones, or have other shapes.", "The remaining notes are on the crystal's structure and ground state.", "The magnetic order is undecided, since the lowest states are too close to rank with confidence."]}, "run_times": {"this_property": ["r²SCAN+rVV10 single point with band energies, 6 runs (5 atoms, 242 k-points, spin-polarised): from 13 s (bands at 42 k-points) to 60 s (bands at 255 k-points) on 16 vCPUs, summing to 3.2 min.", "BoltzTraP2, band interpolation and Boltzmann transport (5 atoms, 16 bands, 692 irreducible k-points): 39 s on 4 vCPUs (Intel Xeon).", "Together these used 53 vCPU-minutes."]}}